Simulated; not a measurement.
{"formula": "Cu3SbSe3", "space_group": "Pnma", "property": "elastic stiffness", "method": {"name": "r²SCAN, from the stresses under strains of about 1% with the atoms relaxed, at 0 K", "program": "dft", "known_error": "In our tests of r²SCAN on semiconductors and insulators without moments, the bulk modulus was typically 6% from the measured one (167 crystals), and the shear modulus 4%, mostly too high (57)."}, "notes": ["The constants are the independent ones, in Voigt's notation, with x along a and y in the plane of a and b.", "The first three moduli are a polycrystal's, as Hill's means of Reuss's and Voigt's bounds, and they give the sound speeds and the Debye temperature. The hydrostatic bulk modulus is a single crystal's, in the limit of zero pressure. The minimum conductivity is Cahill's estimate of what vibrations alone would carry in the same solid fully disordered, at high temperature, and isn't the crystal's.", "An elastically stable crystal can still have unstable vibrations.", "The values leave out spin–orbit coupling.", "The remaining notes are on the crystal's structure and ground state.", "r²SCAN puts Cu's and Ag's filled d levels too high, so such a compound's gap is typically 0.6 to 1.1 eV too narrow, and can close."], "values": {"bulk_modulus_GPa": 58.1, "shear_modulus_GPa": 21.7, "young_modulus_GPa": 58.0, "poisson_ratio": 0.33, "elastically_stable": true, "elastic_constants_GPa": {"C11": 96.0, "C12": 48.1, "C13": 39.9, "C22": 99.3, "C23": 46.5, "C33": 69.2, "C44": 23.3, "C55": 18.6, "C66": 25.1}, "density_g_per_cm3": 6.28, "hydrostatic_bulk_modulus_GPa": 56.8, "bulk_modulus_bounds_GPa": [56.8, 59.3], "shear_modulus_bounds_GPa": [21.4, 22.1], "universal_anisotropy_index": 0.19, "bulk_over_shear_modulus": 2.67, "young_moduli_along_x_y_z_GPa": [66.3, 61.8, 43.3], "linear_compressibilities_along_x_y_z_per_TPa": [4.84, 3.31, 9.44], "longitudinal_sound_speed_km_per_s": 3.72, "transverse_sound_speed_km_per_s": 1.86, "mean_sound_speed_km_per_s": 2.09, "debye_temperature_K": 226, "minimum_lattice_thermal_conductivity_W_per_m_K": 0.55}, "structure": {"cell": {"a": 8.017, "b": 10.604, "c": 6.829}, "sites": [["Cu", "4c", 0.209, 0.25, 0.0532], ["Cu", "8d", 0.1034, 0.0508, 0.2269], ["Sb", "4c", 0.2472, 0.25, 0.6165], ["Se", "4c", 0.0089, 0.25, 0.3555], ["Se", "8d", 0.1576, 0.0598, 0.8449]], "relaxed_in": "r²SCAN", "starting_structure": "a measured one from the Crystallography Open Database"}, "ground_state": {"method": "r²SCAN", "program": "dft", "energy_above_hull_meV_per_atom": 31, "magnetic_order": "none"}, "run_times": {"this_property": ["r²SCAN relaxation in a fixed cell for the elastic constants, 7 runs (28 atoms, 96 k-points): from 68 s (6 steps) to 2.4 min (7 steps) on 16 vCPUs (AMD EPYC), summing to 11 min.", "r²SCAN single point for the elastic constants (28 atoms, 96 k-points): 19 s on 16 vCPUs (AMD EPYC).", "Together these used 3.1 vCPU-hours."]}}